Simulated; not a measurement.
{"formula": "Cu2O3", "space_group": "Cmmm", "property": "surface energy and work function", "of": {"face": "(1 3 0)", "terminations": ["O, with half a plane of Cu at 1.13 Å, O at 1.34 Å, O at 2.25 Å, half a plane of Cu at 2.57 Å and O at 2.89 Å beneath it as cut", "half a plane of Cu, with O at 0.62 Å, half a plane of Cu at 1.45 Å, O at 1.66 Å, O at 2.27 Å and 2 Cu at 2.89 Å beneath it as cut"]}, "method": {"name": "r²SCAN on a slab", "program": "dft"}, "notes": ["The cut isn't flat, but goes round some atoms.", "The slab's two sides differ, so its energy and stress are their means, and any pair of numbers is in the order of the terminations.", "The slab is bare and stoichiometric. A learned potential (PET-OMat) chose its cut and starting positions, from which r²SCAN relaxed it, with its middle held.", "The remaining notes are on the crystal's structure and ground state.", "Without a U, r²SCAN can turn an insulating oxide or halide with moments into a metal.", "r²SCAN can give a metal moments that are too large, or that the real one lacks, and can choose the wrong order."], "caution": "Some of these results are doubtful; see the notes after them.", "structure": {"cell": {"a": 7.301, "b": 9.438, "c": 2.867}, "sites": [["Cu", "2a", 0, 0, 0], ["Cu", "2b", 0.5, 0, 0], ["Cu", "4f", 0.25, 0.25, 0.5], ["O", "4j", 0, 0.1301, 0.5], ["O", "8p", 0.1804, 0.3686, 0]], "relaxed_in": "r²SCAN", "starting_structure": "a calculated one from the Alexandria database", "slab": {"atoms": 40, "thickness_A": 11.6, "surface_cell": {"a": 2.87, "b": 11.93, "gamma": 90.0}}}, "values": {"mean_surface_energy_J_per_m2": null, "work_function_eV": null}, "ground_state": {"method": "r²SCAN", "program": "dft", "energy_above_hull_meV_per_atom": 79, "magnetic_order": "ferromagnetic", "kind_of_order_is_decided_in_this_method": false}, "notes_on_the_results": {"notes": ["Those differ slightly, which adds to the error of any difference between the runs, and can by itself fail a check.", "The slab, or the cell that it's set against, may not have kept the crystal's state of spins and orbitals. So its figures are unreliable, and none is given as a value.", "The cut breaks 17.5 Cu–O (1.81 to 2.15 Å) bonds per nm², besides 8.8 Cu–O (2.64 Å) contacts, for the two new faces together.", "The remaining notes are on the crystal's structure and ground state.", "Another structure of this formula, one from the Materials Project in space group Fdd2, lies 6 meV per atom below the crystal.", "The magnetic order is undecided, since the lowest states are too close to rank with confidence."], "on_the_method": {"known_error": "None applies, since it gives no value."}}, "run_times": {"this_property": ["The learned potential PET-OMat, first guess at the structure, which DFT may not use (10 atoms): 11 s on 4 vCPUs (AMD EPYC).", "The learned potential PET-OMat, screening and relaxations of candidate slabs, 3 runs (at most 96 atoms): from 76 s (1 face) to 5.5 min (13 faces) on 16 vCPUs (AMD EPYC), summing to 9.7 min.", "r²SCAN relaxation in a fixed cell, with its SCF unconverged (40 atoms, 52 k-points, spin-polarised, cell with vacuum): 36 min on 16 vCPUs (Intel Xeon).", "r²SCAN relaxation in a fixed cell (40 atoms, 52 k-points, spin-polarised, cell with vacuum, 7 steps): 46 min on 32 vCPUs (AMD EPYC).", "r²SCAN single point, 6 runs (spin-polarised): from 21 s (10 atoms, 2,185 k-points) to 4.4 min (40 atoms, 95 k-points, cell with vacuum) on 16 vCPUs, summing to 13 min.", "r²SCAN relaxation in a fixed cell, 2 runs (spin-polarised, cell with vacuum): 2.9 min (60 atoms, 39 k-points, 7 steps) and 3.0 min (20 atoms, 91 k-points, 10 steps) on 16 vCPUs.", "Together these used 42 vCPU-hours.", "These runs were for 3 cuts of its faces together."]}}